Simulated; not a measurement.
{"formula": "Y8Cu", "space_group": "P-62m", "property": "relaxed structure and formation energy", "method": {"name": "r²SCAN", "program": "dft", "known_error": "On alloys and other crystals with few anions or none in our tests, it missed measured formation enthalpies by 0.05 eV per atom and volumes by 1.5% on average. Its competing phases and elements may have used one too. Put on one zero, their energies agreed within 0.13 meV per atom in nine of ten, but about one magnetic run in fifty ended in another state."}, "notes": ["A learned potential took the relaxation's first steps, and DFT finished it. No distortion of lower symmetry was looked for, except any that an order of spins or orbitals brings, so the crystal may be unstable against one.", "The hull is built from a list of measured and predicted phases of these elements, in the same method. Most of those were relaxed by a learned potential and then loosely by DFT, which in a few left the potential's cell as it was.", "In our tests the cohesive energies of 22 transition metals missed by 0.4 eV per atom on average, and a compound carries its elements' errors in proportion.", "The states at the Fermi level are averaged over about 0.1 eV.", "A label such as Y1 counts that element's sites, in the structure's order.", "The formation energy is relative to hcp Y (ferromagnetic in r²SCAN, unlike the real metal; the moments lower that metal by about 40 meV per Y atom) and fcc Cu.", "Our list of phases has no other structure of this formula, so none was compared.", "r²SCAN can give a metal moments that are too large, or that the real one lacks, and can choose the wrong order."], "structure": {"cell": {"a": 9.318, "c": 3.651}, "sites": [["Y", "2c", "1/3", "2/3", 0], ["Y", "3f", 0.2451, 0, 0], ["Y", "3g", 0.6102, 0, 0.5], ["Cu", "1b", 0, 0, 0.5]], "relaxed_in": "r²SCAN", "before_relaxation": {"source": "a calculated one from the Open Quantum Materials Database", "space_group": "P-62m", "cell": {"a": 9.213, "c": 3.655}, "sites": [["Y", "2c", "1/3", "2/3", 0], ["Y", "3f", 0.2471, 0, 0], ["Y", "3g", 0.6091, 0, 0.5], ["Cu", "1b", 0, 0, 0.5]]}}, "values": {"formation_energy_eV_per_atom": -0.033, "energy_above_hull_meV_per_atom": 21, "cohesive_energy_eV_per_atom": 4.13, "band_gap_eV": 0.0, "states_at_fermi_level_per_eV_per_atom": 0.51, "unenhanced_sommerfeld_coefficient_mJ_per_K2_per_mol_of_atoms": 1.19, "density_g_per_cm3": 4.69, "volume_Å3_per_atom": 30.5, "magnetic_order": "antiferromagnetic", "kind_of_order_is_decided_in_this_method": true, "net_moment_μB_per_formula_unit": 0.0, "dimensions_of_bonding": 3, "is_polar": false, "nearest_neighbours_Å": {"Y–Cu": 2.92, "Y–Y": 3.41}, "neighbours": {"Y1": "11 Y (6 at 3.41, 3 at 3.59 and 2 at 3.65 Å)", "Y2": "2 Cu at 2.92 Å (77° apart) and 12 Y at 3.59 to 3.96 Å", "Y3": "12 Y at 3.41 to 3.86 Å and 1 Cu at 3.63 Å", "Cu": "9 Y (6 at 2.92 and 3 at 3.63 Å)"}, "shortest_distances_of_other_pairs_Å": {"Cu–Cu": 3.65}, "lowest_mixture_of_other_formulas": [{"formula": "Y", "share_of_atoms": 0.778}, {"formula": "YCu", "space_group": "Pnma", "share_of_atoms": 0.222, "formation_energy_eV_per_atom": -0.242, "structure_is_from": "the Materials Project"}], "energy_above_that_mixture_meV_per_atom": 21}, "notes_on_the_results": {"notes": ["The relaxed crystal is itself among the listed phases, one from OQMD."]}, "run_times": {"relaxation_and_ground_state": ["The learned potential PET-MAD, first guess at the structure, which DFT may not use (9 atoms): 9 s on 4 vCPUs (AMD EPYC).", "r²SCAN single point, 10 runs (9 atoms): from 17 s (300 k-points, light settings) to 60 s (275 k-points, spin-polarised, light settings) on 4 vCPUs (AMD EPYC), summing to 6.4 min.", "r²SCAN single point, 6 runs (spin-polarised): from 25 s (9 atoms, 275 k-points, light settings) to 70 s (18 atoms, 198 k-points, light settings) on 16 vCPUs (AMD EPYC), summing to 4.3 min.", "r²SCAN relaxation, 2 runs (9 atoms, 160 k-points, 5 steps): 29 to 33 s each on 4 vCPUs (AMD EPYC).", "r²SCAN relaxation (9 atoms, 160 k-points, spin-polarised, 5 steps): 25 s on 16 vCPUs (AMD EPYC).", "r²SCAN single point with band energies (9 atoms, 378 k-points, bands at 118 k-points, spin-polarised): 44 s on 16 vCPUs (AMD EPYC).", "Together these used 2.0 vCPU-hours."]}}